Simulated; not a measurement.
{"formula": "Hf3N2", "space_group": "R-3m", "property": "band gap", "method": {"name": "HSE06, without phonons or spin–orbit coupling", "program": "dft", "known_error": "In our tests HSE06 closed several narrow gaps, of up to 0.3 eV, and an optical one of 0.75 eV. A zero can also be false where the real crystal has a lower symmetry."}, "notes": ["The calculation keeps the crystal's symmetry, so it could miss a gap that needs orbitals or charges to order, or atoms to pair."], "caution": "The crystal's structure or ground state is in some doubt; see the notes after the results.", "structure": {"cell": {"a": 3.209, "c": 23.319}, "sites": [["Hf", "3a", 0, 0, 0], ["Hf", "6c", 0, 0, 0.2205], ["N", "6c", 0, 0, 0.388]], "relaxed_in": "r²SCAN", "starting_structure": "a calculated one from the Materials Project"}, "values": {"band_gap_eV": 0.0}, "ground_state": {"method": "r²SCAN", "program": "dft", "energy_above_hull_meV_per_atom": 0, "band_gap_eV": 0.0, "band_gap_with_spin_orbit_eV": 0.0, "magnetic_order": "none"}, "notes_on_the_results": {"notes": ["The remaining notes are on the crystal's structure and ground state.", "Learned potentials relaxed some other structures of this formula and put them higher, and DFT didn't calculate them, so one may still be lower."]}, "run_times": {"this_property": ["HSE06 single point with band energies (5 atoms, 432 k-points, bands at 5 k-points): 99 s on 16 vCPUs (AMD EPYC)."]}}